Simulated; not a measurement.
{"material": "amorphous La₀.₈Sn₀.₂O₁.₆ on GaN", "family": "amorphous insulators on GaN and silicon carbide", "design": {"channel": "GaN", "host": "La", "guest": "Sn", "share": 0.2, "nitrogen": 0}, "what": "one periodic stack of amorphous La₀.₈Sn₀.₂O₁.₆ and GaN(0001), with two interfaces", "formula": "Ga120La32Sn8H18N120O73", "method": "Quenched from the melt with the learned potential PET-MAD, and partly relaxed in r²SCAN with the channel's inner planes held. The barriers use this stack's line-up, HSE06 edges for the channel, and dielectric-dependent PBE0 edges for the vibrating glass. The channel is two mirrored halves, whose backs are capped with hydrogen and face each other across a gap.", "check_against_measurements": {"summary": "Barriers for holes were compared with 18 photoemission values from three groups, mostly of simple oxides on GaN. A change of insulator within one group's values was 0.63 eV off, against 1.03 eV for predicting no change, but among the metal oxides alone it was hardly better than predicting no change. Barriers for electrons failed the same check (1.6 eV off, no better than no change), and oxynitrides, the interface's own dipole and the other properties are unchecked.", "properties": {"barrier for holes": {"bar": "missed, with an error in a change of 0.63 eV, where 0.5 was allowed and predicting no change gives 1.03", "least_change_taken_as_resolved": "0.65 eV"}}, "failed": {"barrier for electrons": "an error in a change of 1.63 eV, against a bar of 0.50 and 1.60 for predicting no change"}}, "known_limit": "Against 12 measured cases on GaN and SiC, ten of this method's conduction edges were within about 0.8 eV, as often high as low. MgO's was about 3 eV too low, and that of an oxide of Al and Ti 1.5 eV too high. So a change in the barrier for electrons between insulators was no better than predicting none.", "caveats": ["By our own rule, a cell is partly crystallised if its cations' strongest Bragg peak is over half a perfect crystal's. Glassy ones have 0.15 to 0.4 of it, and some lie between.", "The hybrid's gaps of these glasses can miss those of real films by about 2 eV either way. Silica's is 9.9 eV against a measured 8.9 (Afanas'ev and Stesmans, 2000), and MgO's barriers on GaN are 2.3 eV for holes and 0.1 for electrons, against a measured 1.2 and 2.8 (Supardan and colleagues, 2019)."], "against_photoemission": "This very pair wasn't compared. In the check's La₂O₃ on GaN, the barrier for holes is 0.97 eV below one group's measured value. This design may miss by another amount.", "quench_ps": 13.8, "partly_crystallised": false, "strongest_bragg_peak_of_the_cations": 0.294, "barriers_ev": {"electrons": 0.985, "holes": 0.768}, "r2scan_gap_at_one_k_point_ev": 2.121, "largest_force_left_ev_angstrom": 0.165, "structure_from_learned_potential": {"lattice_angstrom": [[9.567, 5.524, 0.0], [-9.567, 5.524, 0.0], [0.0, 0.0, 47.594]], "sites_fractional": [["Ga", 0.0029, 0.4987, 0.5928], ["Ga", 0.1709, 0.8266, 0.5886], ["Ga", 0.0034, 0.9987, 0.5883], ["Ga", 0.1654, 0.327, 0.5925], ["Ga", 0.3341, 0.665, 0.5889], ["Ga", 0.3323, 0.1597, 0.5921], ["Ga", 0.4941, 0.4956, 0.5915], ["Ga", 0.6676, 0.8499, 0.5907], ["Ga", 0.5012, 0.0012, 0.5761], ["Ga", 0.6644, 0.333, 0.5928], ["Ga", 0.8405, 0.6682, 0.592], ["Ga", 0.8358, 0.1661, 0.5816], ["N", 0.1656, 0.6594, 0.5755], ["N", 0.3325, 0.9983, 0.5741], ["N", 0.1707, 0.1659, 0.5765], ["N", 0.3292, 0.4951, 0.5766], ["N", 0.5, 0.8327, 0.5735], ["N", 0.4989, 0.3298, 0.5774], ["N", 0.668, 0.673, 0.5798], ["N", 0.837, 0.0006, 0.5743], ["N", 0.6699, 0.1705, 0.5753], ["N", 0.8331, 0.4973, 0.5779], ["N", 0.0046, 0.8312, 0.5761], ["N", 0.0024, 0.3332, 0.5764], ["Ga", 0.1661, 0.6651, 0.535], ["Ga", 0.3285, 0.0002, 0.5332], ["Ga", 0.1678, 0.1677, 0.5356], ["Ga", 0.3328, 0.4984, 0.5356], ["Ga", 0.4998, 0.8288, 0.5328], ["Ga", 0.4995, 0.3328, 0.5362], ["Ga", 0.667, 0.6667, 0.5368], ["Ga", 0.8337, 0.9979, 0.5335], ["Ga", 0.6695, 0.1715, 0.5327], ["Ga", 0.8341, 0.5002, 0.5364], ["Ga", 0.9997, 0.832, 0.5351], ["Ga", 0.0041, 0.337, 0.5348], ["N", 0.0, 0.5, 0.5215], ["N", 0.1667, 0.8333, 0.5215], ["N", 0.0, 0.0, 0.5215], ["N", 0.1667, 0.3333, 0.5215], ["N", 0.3333, 0.6667, 0.5215], ["N", 0.3333, 0.1667, 0.5215], ["N", 0.5, 0.5, 0.5215], ["N", 0.6667, 0.8333, 0.5215], ["N", 0.5, 0.0, 0.5215], ["N", 0.6667, 0.3333, 0.5215], ["N", 0.8333, 0.6667, 0.5215], ["N", 0.8333, 0.1667, 0.5215], ["Ga", 0.0, 0.5, 0.4804], ["Ga", 0.1667, 0.8333, 0.4804], ["Ga", 0.0, 0.0, 0.4804], ["Ga", 0.1667, 0.3333, 0.4804], ["Ga", 0.3333, 0.6667, 0.4804], ["Ga", 0.3333, 0.1667, 0.4804], ["Ga", 0.5, 0.5, 0.4804], ["Ga", 0.6667, 0.8333, 0.4804], ["Ga", 0.5, 0.0, 0.4804], ["Ga", 0.6667, 0.3333, 0.4804], ["Ga", 0.8333, 0.6667, 0.4804], ["Ga", 0.8333, 0.1667, 0.4804], ["N", 0.1667, 0.6667, 0.4669], ["N", 0.3333, 1.0, 0.4669], ["N", 0.1667, 0.1667, 0.4669], ["N", 0.3333, 0.5, 0.4669], ["N", 0.5, 0.8333, 0.4669], ["N", 0.5, 0.3333, 0.4669], ["N", 0.6667, 0.6667, 0.4669], ["N", 0.8333, 1.0, 0.4669], ["N", 0.6667, 0.1667, 0.4669], ["N", 0.8333, 0.5, 0.4669], ["N", 0.0, 0.8333, 0.4669], ["N", 1.0, 0.3333, 0.4669], ["Ga", 0.1667, 0.6667, 0.4258], ["Ga", 0.3333, 1.0, 0.4258], ["Ga", 0.1667, 0.1667, 0.4258], ["Ga", 0.3333, 0.5, 0.4258], ["Ga", 0.5, 0.8333, 0.4258], ["Ga", 0.5, 0.3333, 0.4258], ["Ga", 0.6667, 0.6667, 0.4258], ["Ga", 0.8333, 1.0, 0.4258], ["Ga", 0.6667, 0.1667, 0.4258], ["Ga", 0.8333, 0.5, 0.4258], ["Ga", 0.0, 0.8333, 0.4258], ["Ga", 1.0, 0.3333, 0.4258], ["N", 0.0, 0.5, 0.4124], ["N", 0.1667, 0.8333, 0.4124], ["N", 0.0, 0.0, 0.4124], ["N", 0.1667, 0.3333, 0.4124], ["N", 0.3333, 0.6667, 0.4124], ["N", 0.3333, 0.1667, 0.4124], ["N", 0.5, 0.5, 0.4124], ["N", 0.6667, 0.8333, 0.4124], ["N", 0.5, 0.0, 0.4124], ["N", 0.6667, 0.3333, 0.4124], ["N", 0.8333, 0.6667, 0.4124], ["N", 0.8333, 0.1667, 0.4124], ["Ga", 0.0, 0.5, 0.3712], ["Ga", 0.1667, 0.8333, 0.3712], ["Ga", 0.0, 0.0, 0.3712], ["Ga", 0.1667, 0.3333, 0.3712], ["Ga", 0.3333, 0.6667, 0.3712], ["Ga", 0.3333, 0.1667, 0.3712], ["Ga", 0.5, 0.5, 0.3712], ["Ga", 0.6667, 0.8333, 0.3712], ["Ga", 0.5, 0.0, 0.3712], ["Ga", 0.6667, 0.3333, 0.3712], ["Ga", 0.8333, 0.6667, 0.3712], ["Ga", 0.8333, 0.1667, 0.3712], ["N", 0.1667, 0.6667, 0.3578], ["N", 0.3333, 1.0, 0.3578], ["N", 0.1667, 0.1667, 0.3578], ["N", 0.3333, 0.5, 0.3578], ["N", 0.5, 0.8333, 0.3578], ["N", 0.5, 0.3333, 0.3578], ["N", 0.6667, 0.6667, 0.3578], ["N", 0.8333, 1.0, 0.3578], ["N", 0.6667, 0.1667, 0.3578], ["N", 0.8333, 0.5, 0.3578], ["N", 0.0, 0.8333, 0.3578], ["N", 1.0, 0.3333, 0.3578], ["H", 0.3333, 1.0, 0.3364], ["H", 0.1667, 0.1667, 0.3364], ["H", 0.3333, 0.5, 0.3364], ["H", 0.5, 0.8333, 0.3364], ["H", 0.6667, 0.6667, 0.3364], ["H", 0.6667, 0.1667, 0.3364], ["H", 0.8333, 0.5, 0.3364], ["H", 0.0, 0.8333, 0.3364], ["H", 1.0, 0.3333, 0.3364], ["Ga", 0.9938, 0.4973, 0.001], ["Ga", 0.1687, 0.8429, 0.0006], ["Ga", 0.9964, 0.9966, 0.0029], ["Ga", 0.1643, 0.3285, 0.0004], ["Ga", 0.333, 0.6656, 0.998], ["Ga", 0.3331, 0.1668, 0.0028], ["Ga", 0.5081, 0.4994, 0.9958], ["Ga", 0.6702, 0.8303, 0.0001], ["Ga", 0.4992, 0.9964, 0.0011], ["Ga", 0.6606, 0.3233, 0.0002], ["Ga", 0.8357, 0.6654, 0.0003], ["Ga", 0.8305, 0.1604, 0.9991], ["N", 0.1652, 0.6673, 0.0117], ["N", 0.337, 0.0022, 0.0149], ["N", 0.1643, 0.1651, 0.0145], ["N", 0.335, 0.4973, 0.0106], ["N", 0.5, 0.828, 0.0129], ["N", 0.5005, 0.3347, 0.0135], ["N", 0.6677, 0.6635, 0.0131], ["N", 0.8306, 0.9981, 0.0144], ["N", 0.667, 0.1618, 0.0138], ["N", 0.8273, 0.4943, 0.0136], ["N", 0.9986, 0.8312, 0.0147], ["N", 0.9987, 0.3312, 0.0127], ["Ga", 0.1671, 0.6671, 0.0539], ["Ga", 0.334, 0.0002, 0.0553], ["Ga", 0.1665, 0.1667, 0.0553], ["Ga", 0.3348, 0.5001, 0.0532], ["Ga", 0.5002, 0.8323, 0.0542], ["Ga", 0.5008, 0.3349, 0.0544], ["Ga", 0.6664, 0.6657, 0.0541], ["Ga", 0.8324, 0.9999, 0.055], ["Ga", 0.667, 0.1662, 0.0546], ["Ga", 0.8322, 0.4993, 0.0546], ["Ga", 0.9997, 0.8325, 0.0552], ["Ga", 0.9996, 0.3325, 0.0543], ["N", 0.0, 0.5, 0.068], ["N", 0.1667, 0.8333, 0.068], ["N", 0.0, 0.0, 0.068], ["N", 0.1667, 0.3333, 0.068], ["N", 0.3333, 0.6667, 0.068], ["N", 0.3333, 0.1667, 0.068], ["N", 0.5, 0.5, 0.068], ["N", 0.6667, 0.8333, 0.068], ["N", 0.5, 0.0, 0.068], ["N", 0.6667, 0.3333, 0.068], ["N", 0.8333, 0.6667, 0.068], ["N", 0.8333, 0.1667, 0.068], ["Ga", 0.0, 0.5, 0.1091], ["Ga", 0.1667, 0.8333, 0.1091], ["Ga", 0.0, 0.0, 0.1091], ["Ga", 0.1667, 0.3333, 0.1091], ["Ga", 0.3333, 0.6667, 0.1091], ["Ga", 0.3333, 0.1667, 0.1091], ["Ga", 0.5, 0.5, 0.1091], ["Ga", 0.6667, 0.8333, 0.1091], ["Ga", 0.5, 0.0, 0.1091], ["Ga", 0.6667, 0.3333, 0.1091], ["Ga", 0.8333, 0.6667, 0.1091], ["Ga", 0.8333, 0.1667, 0.1091], ["N", 0.1667, 0.6667, 0.1226], ["N", 0.3333, 1.0, 0.1226], ["N", 0.1667, 0.1667, 0.1226], ["N", 0.3333, 0.5, 0.1226], ["N", 0.5, 0.8333, 0.1226], ["N", 0.5, 0.3333, 0.1226], ["N", 0.6667, 0.6667, 0.1226], ["N", 0.8333, 1.0, 0.1226], ["N", 0.6667, 0.1667, 0.1226], ["N", 0.8333, 0.5, 0.1226], ["N", 0.0, 0.8333, 0.1226], ["N", 1.0, 0.3333, 0.1226], ["Ga", 0.1667, 0.6667, 0.1637], ["Ga", 0.3333, 1.0, 0.1637], ["Ga", 0.1667, 0.1667, 0.1637], ["Ga", 0.3333, 0.5, 0.1637], ["Ga", 0.5, 0.8333, 0.1637], ["Ga", 0.5, 0.3333, 0.1637], ["Ga", 0.6667, 0.6667, 0.1637], ["Ga", 0.8333, 1.0, 0.1637], ["Ga", 0.6667, 0.1667, 0.1637], ["Ga", 0.8333, 0.5, 0.1637], ["Ga", 0.0, 0.8333, 0.1637], ["Ga", 1.0, 0.3333, 0.1637], ["N", 0.0, 0.5, 0.1772], ["N", 0.1667, 0.8333, 0.1772], ["N", 0.0, 0.0, 0.1772], ["N", 0.1667, 0.3333, 0.1772], ["N", 0.3333, 0.6667, 0.1772], ["N", 0.3333, 0.1667, 0.1772], ["N", 0.5, 0.5, 0.1772], ["N", 0.6667, 0.8333, 0.1772], ["N", 0.5, 0.0, 0.1772], ["N", 0.6667, 0.3333, 0.1772], ["N", 0.8333, 0.6667, 0.1772], ["N", 0.8333, 0.1667, 0.1772], ["Ga", 0.0, 0.5, 0.2183], ["Ga", 0.1667, 0.8333, 0.2183], ["Ga", 0.0, 0.0, 0.2183], ["Ga", 0.1667, 0.3333, 0.2183], ["Ga", 0.3333, 0.6667, 0.2183], ["Ga", 0.3333, 0.1667, 0.2183], ["Ga", 0.5, 0.5, 0.2183], ["Ga", 0.6667, 0.8333, 0.2183], ["Ga", 0.5, 0.0, 0.2183], ["Ga", 0.6667, 0.3333, 0.2183], ["Ga", 0.8333, 0.6667, 0.2183], ["Ga", 0.8333, 0.1667, 0.2183], ["N", 0.1667, 0.6667, 0.2317], ["N", 0.3333, 1.0, 0.2317], ["N", 0.1667, 0.1667, 0.2317], ["N", 0.3333, 0.5, 0.2317], ["N", 0.5, 0.8333, 0.2317], ["N", 0.5, 0.3333, 0.2317], ["N", 0.6667, 0.6667, 0.2317], ["N", 0.8333, 1.0, 0.2317], ["N", 0.6667, 0.1667, 0.2317], ["N", 0.8333, 0.5, 0.2317], ["N", 0.0, 0.8333, 0.2317], ["N", 1.0, 0.3333, 0.2317], ["H", 0.3333, 1.0, 0.2532], ["H", 0.1667, 0.1667, 0.2532], ["H", 0.3333, 0.5, 0.2532], ["H", 0.5, 0.8333, 0.2532], ["H", 0.6667, 0.6667, 0.2532], ["H", 0.6667, 0.1667, 0.2532], ["H", 0.8333, 0.5, 0.2532], ["H", 0.0, 0.8333, 0.2532], ["H", 1.0, 0.3333, 0.2532], ["O", 0.3025, 0.2622, 0.913], ["O", 0.4165, 0.667, 0.8956], ["La", 0.1441, 0.7098, 0.9369], ["La", 0.9591, 0.1195, 0.6592], ["O", 0.3475, 0.4653, 0.7542], ["O", 0.239, 0.6671, 0.8492], ["La", 0.6708, 0.3171, 0.7364], ["Sn", 0.1883, 0.4414, 0.7834], ["La", 0.3475, 0.4901, 0.9299], ["La", 0.5124, 0.0868, 0.8007], ["La", 0.4457, 0.1148, 0.9327], ["O", 0.0636, 0.0015, 0.9113], ["La", 0.4788, 0.4259, 0.7954], ["O", 0.1516, 0.0733, 0.7437], ["O", 0.6356, 0.4979, 0.7584], ["O", 0.6933, 0.8328, 0.9612], ["O", 0.3337, 0.6691, 0.9585], ["O", 0.9548, 0.6497, 0.9044], ["O", 0.9911, 0.0012, 0.9642], ["O", 0.8265, 0.8025, 0.8725], ["O", 0.5746, 0.2791, 0.8919], ["La", 0.541, 0.8533, 0.9345], ["O", 0.6371, 0.7971, 0.7396], ["O", 0.1305, 0.4723, 0.6977], ["La", 0.2629, 0.5187, 0.6579], ["La", 0.1482, 0.733, 0.806], ["La", 0.4115, 0.8923, 0.8663], ["O", 0.8583, 0.6683, 0.9615], ["O", 0.8818, 0.1669, 0.8618], ["O", 0.2132, 0.2958, 0.8056], ["O", 0.7145, 0.6744, 0.8082], ["O", 0.5945, 0.0678, 0.737], ["O", 0.3469, 0.8955, 0.7737], ["La", 0.7542, 0.9305, 0.8377], ["La", 0.8582, 0.8274, 0.9316], ["La", 0.052, 0.5821, 0.7265], ["O", 0.8624, 0.6745, 0.6308], ["O", 0.4426, 0.9513, 0.6837], ["O", 0.5327, 0.5109, 0.9569], ["La", 0.0971, 0.8999, 0.6539], ["Sn", 0.832, 0.3843, 0.8115], ["La", 0.6423, 0.9347, 0.7035], ["O", 0.2115, 0.8266, 0.6258], ["O", 0.1799, 0.8827, 0.963], ["O", 0.8464, 0.4122, 0.7057], ["O", 0.5977, 0.0315, 0.9024], ["O", 0.9822, 0.6689, 0.8433], ["O", 0.124, 0.8252, 0.7017], ["Sn", 0.7148, 0.2058, 0.8785], ["Sn", 0.3763, 0.5888, 0.8525], ["O", 0.6541, 0.3068, 0.631], ["O", 0.7464, 0.2443, 0.7814], ["La", 0.0419, 0.5077, 0.8743], ["O", 0.1987, 0.6159, 0.7681], ["O", 0.2795, 0.9561, 0.8325], ["O", 0.6705, 0.9237, 0.6262], ["O", 0.9849, 0.9882, 0.6261], ["Sn", 0.8218, 0.6574, 0.776], ["Sn", 0.9685, 0.3254, 0.9414], ["O", 0.1229, 0.4666, 0.9175], ["La", 0.0719, 0.8794, 0.871], ["O", 0.8941, 0.092, 0.7151], ["O", 0.0267, 0.3956, 0.8169], ["O", 0.3276, 0.1127, 0.6292], ["Sn", 0.0561, 0.235, 0.8371], ["La", 0.4488, 0.9309, 0.6394], ["La", 0.4685, 0.763, 0.7742], ["O", 0.0074, 0.8296, 0.786], ["O", 0.3791, 0.7022, 0.6259], ["O", 0.0378, 0.3158, 0.757], ["La", 0.346, 0.0098, 0.7264], ["Sn", 0.1561, 0.1351, 0.9424], ["O", 0.0112, 0.4863, 0.6306], ["O", 0.4747, 0.4842, 0.6297], ["O", 0.325, 0.1817, 0.9642], ["O", 0.1309, 0.104, 0.8489], ["La", 0.5404, 0.562, 0.7171], ["O", 0.3612, 0.5738, 0.8082], ["O", 0.5289, 0.7833, 0.8443], ["O", 0.8374, 0.8779, 0.6773], ["O", 0.4869, 0.4833, 0.8523], ["O", 0.4894, 0.9821, 0.9624], ["O", 0.2756, 0.9013, 0.9027], ["O", 0.4026, 0.195, 0.7805], ["O", 0.8433, 0.3289, 0.9099], ["La", 0.829, 0.1009, 0.7645], ["O", 0.8326, 0.1539, 0.9599], ["O", 0.3469, 0.406, 0.6887], ["O", 0.6338, 0.2909, 0.9618], ["O", 0.1265, 0.0993, 0.6806], ["O", 0.141, 0.3066, 0.6306], ["La", 0.4434, 0.2993, 0.6618], ["O", 0.518, 0.709, 0.6829], ["La", 0.3546, 0.2574, 0.868], ["La", 0.7422, 0.5778, 0.8529], ["La", 0.6679, 0.7053, 0.6487], ["O", 0.8207, 0.3861, 0.8543], ["O", 0.1398, 0.3033, 0.9588], ["La", 0.1619, 0.0624, 0.7935], ["O", 0.9657, 0.4829, 0.9617], ["O", 0.4704, 0.234, 0.71], ["O", 0.6409, 0.9522, 0.7947], ["O", 0.6075, 0.0896, 0.8452], ["O", 0.8797, 0.6762, 0.7359], ["O", 0.6472, 0.3811, 0.8167], ["O", 0.6523, 0.5189, 0.6781], ["La", 0.8345, 0.4748, 0.6588], ["La", 0.1672, 0.2798, 0.7208], ["O", 0.9156, 0.5423, 0.784], ["La", 0.7447, 0.4675, 0.9335], ["La", 0.9622, 0.8996, 0.7188], ["O", 0.2065, 0.392, 0.8626], ["O", 0.9429, 0.0844, 0.8065]]}, "structure_after_r2scan": {"lattice_angstrom": [[9.567, 5.524, 0.0], [-9.567, 5.524, 0.0], [0.0, 0.0, 47.594]], "sites_fractional": [["Ga", 0.0023, 0.4953, 0.5934], ["Ga", 0.1729, 0.8265, 0.5891], ["Ga", 0.0055, 0.0016, 0.5876], ["Ga", 0.1663, 0.3313, 0.5928], ["Ga", 0.3438, 0.6744, 0.5898], ["Ga", 0.3337, 0.163, 0.5914], ["Ga", 0.4961, 0.4994, 0.591], ["Ga", 0.6742, 0.8598, 0.5882], ["Ga", 0.5037, 0.0043, 0.5751], ["Ga", 0.6643, 0.3321, 0.5924], ["Ga", 0.8419, 0.6716, 0.5922], ["Ga", 0.8203, 0.1488, 0.5893], ["N", 0.1688, 0.6592, 0.5763], ["N", 0.333, 0.9993, 0.5742], ["N", 0.1734, 0.1704, 0.5765], ["N", 0.331, 0.5004, 0.5768], ["N", 0.504, 0.8368, 0.5725], ["N", 0.5002, 0.3332, 0.5772], ["N", 0.6703, 0.678, 0.5798], ["N", 0.8438, 0.0029, 0.5726], ["N", 0.6704, 0.1735, 0.5744], ["N", 0.834, 0.4998, 0.5784], ["N", 0.0076, 0.8329, 0.5763], ["N", 0.993, 0.3236, 0.5786], ["Ga", 0.1663, 0.6645, 0.5356], ["Ga", 0.3284, 0.0002, 0.5334], ["Ga", 0.168, 0.1686, 0.5357], ["Ga", 0.3323, 0.499, 0.5359], ["Ga", 0.4999, 0.8292, 0.5324], ["Ga", 0.5, 0.3333, 0.5361], ["Ga", 0.6677, 0.668, 0.5367], ["Ga", 0.8349, 0.0006, 0.5332], ["Ga", 0.6724, 0.173, 0.5333], ["Ga", 0.8342, 0.5004, 0.5367], ["Ga", 0.0001, 0.8326, 0.5354], ["Ga", 0.0001, 0.3328, 0.5367], ["N", 0.0, 0.5, 0.5215], ["N", 0.1667, 0.8333, 0.5215], ["N", 0.0, 0.0, 0.5215], ["N", 0.1667, 0.3333, 0.5215], ["N", 0.3333, 0.6667, 0.5215], ["N", 0.3333, 0.1667, 0.5215], ["N", 0.5, 0.5, 0.5215], ["N", 0.6667, 0.8333, 0.5215], ["N", 0.5, 0.0, 0.5215], ["N", 0.6667, 0.3333, 0.5215], ["N", 0.8333, 0.6667, 0.5215], ["N", 0.8333, 0.1667, 0.5215], ["Ga", 0.0, 0.5, 0.4804], ["Ga", 0.1667, 0.8333, 0.4804], ["Ga", 0.0, 0.0, 0.4804], ["Ga", 0.1667, 0.3333, 0.4804], ["Ga", 0.3333, 0.6667, 0.4804], ["Ga", 0.3333, 0.1667, 0.4804], ["Ga", 0.5, 0.5, 0.4804], ["Ga", 0.6667, 0.8333, 0.4804], ["Ga", 0.5, 0.0, 0.4804], ["Ga", 0.6667, 0.3333, 0.4804], ["Ga", 0.8333, 0.6667, 0.4804], ["Ga", 0.8333, 0.1667, 0.4804], ["N", 0.1667, 0.6667, 0.4669], ["N", 0.3333, 1.0, 0.4669], ["N", 0.1667, 0.1667, 0.4669], ["N", 0.3333, 0.5, 0.4669], ["N", 0.5, 0.8333, 0.4669], ["N", 0.5, 0.3333, 0.4669], ["N", 0.6667, 0.6667, 0.4669], ["N", 0.8333, 1.0, 0.4669], ["N", 0.6667, 0.1667, 0.4669], ["N", 0.8333, 0.5, 0.4669], ["N", 0.0, 0.8333, 0.4669], ["N", 1.0, 0.3333, 0.4669], ["Ga", 0.1667, 0.6667, 0.4258], ["Ga", 0.3333, 1.0, 0.4258], ["Ga", 0.1667, 0.1667, 0.4258], ["Ga", 0.3333, 0.5, 0.4258], ["Ga", 0.5, 0.8333, 0.4258], ["Ga", 0.5, 0.3333, 0.4258], ["Ga", 0.6667, 0.6667, 0.4258], ["Ga", 0.8333, 1.0, 0.4258], ["Ga", 0.6667, 0.1667, 0.4258], ["Ga", 0.8333, 0.5, 0.4258], ["Ga", 0.0, 0.8333, 0.4258], ["Ga", 1.0, 0.3333, 0.4258], ["N", 0.0, 0.5, 0.4124], ["N", 0.1667, 0.8333, 0.4124], ["N", 0.0, 0.0, 0.4124], ["N", 0.1667, 0.3333, 0.4124], ["N", 0.3333, 0.6667, 0.4124], ["N", 0.3333, 0.1667, 0.4124], ["N", 0.5, 0.5, 0.4124], ["N", 0.6667, 0.8333, 0.4124], ["N", 0.5, 0.0, 0.4124], ["N", 0.6667, 0.3333, 0.4124], ["N", 0.8333, 0.6667, 0.4124], ["N", 0.8333, 0.1667, 0.4124], ["Ga", 0.0, 0.5, 0.3712], ["Ga", 0.1667, 0.8333, 0.3712], ["Ga", 0.0, 0.0, 0.3712], ["Ga", 0.1667, 0.3333, 0.3712], ["Ga", 0.3333, 0.6667, 0.3712], ["Ga", 0.3333, 0.1667, 0.3712], ["Ga", 0.5, 0.5, 0.3712], ["Ga", 0.6667, 0.8333, 0.3712], ["Ga", 0.5, 0.0, 0.3712], ["Ga", 0.6667, 0.3333, 0.3712], ["Ga", 0.8333, 0.6667, 0.3712], ["Ga", 0.8333, 0.1667, 0.3712], ["N", 0.1667, 0.6667, 0.3578], ["N", 0.3333, 1.0, 0.3578], ["N", 0.1667, 0.1667, 0.3578], ["N", 0.3333, 0.5, 0.3578], ["N", 0.5, 0.8333, 0.3578], ["N", 0.5, 0.3333, 0.3578], ["N", 0.6667, 0.6667, 0.3578], ["N", 0.8333, 1.0, 0.3578], ["N", 0.6667, 0.1667, 0.3578], ["N", 0.8333, 0.5, 0.3578], ["N", 0.0, 0.8333, 0.3578], ["N", 1.0, 0.3333, 0.3578], ["H", 0.3333, 1.0, 0.3364], ["H", 0.1667, 0.1667, 0.3364], ["H", 0.3333, 0.5, 0.3364], ["H", 0.5, 0.8333, 0.3364], ["H", 0.6667, 0.6667, 0.3364], ["H", 0.6667, 0.1667, 0.3364], ["H", 0.8333, 0.5, 0.3364], ["H", 0.0, 0.8333, 0.3364], ["H", 1.0, 0.3333, 0.3364], ["Ga", 0.9949, 0.5017, 0.0007], ["Ga", 0.1606, 0.8382, 0.0003], ["Ga", 0.9977, 0.001, 0.0029], ["Ga", 0.1641, 0.3323, 0.0005], ["Ga", 0.3342, 0.6681, 0.9982], ["Ga", 0.3315, 0.1668, 0.0024], ["Ga", 0.5027, 0.5002, 0.9967], ["Ga", 0.6706, 0.8318, 0.9996], ["Ga", 0.4951, 0.9972, 0.9998], ["Ga", 0.6612, 0.3275, 0.9998], ["Ga", 0.8301, 0.6641, 0.0016], ["Ga", 0.8304, 0.1638, 0.9988], ["N", 0.1659, 0.6689, 0.0122], ["N", 0.3312, 0.9993, 0.0142], ["N", 0.1654, 0.1692, 0.0146], ["N", 0.3326, 0.4996, 0.0117], ["N", 0.5013, 0.8322, 0.0125], ["N", 0.4989, 0.3346, 0.0135], ["N", 0.6632, 0.6642, 0.0137], ["N", 0.8305, 0.001, 0.0141], ["N", 0.6642, 0.1626, 0.0131], ["N", 0.8277, 0.4955, 0.0141], ["N", 0.9943, 0.8327, 0.0151], ["N", 0.9978, 0.3337, 0.0126], ["Ga", 0.1672, 0.6672, 0.0538], ["Ga", 0.3334, 0.9996, 0.0548], ["Ga", 0.1668, 0.1675, 0.0553], ["Ga", 0.3342, 0.5004, 0.0535], ["Ga", 0.5005, 0.8332, 0.0538], ["Ga", 0.5007, 0.3348, 0.0542], ["Ga", 0.6656, 0.6661, 0.0543], ["Ga", 0.8321, 0.0001, 0.0547], ["Ga", 0.6664, 0.1661, 0.0541], ["Ga", 0.8322, 0.4991, 0.0547], ["Ga", 0.9993, 0.8329, 0.0553], ["Ga", 0.9994, 0.333, 0.0542], ["N", 0.0, 0.5, 0.068], ["N", 0.1667, 0.8333, 0.068], ["N", 0.0, 0.0, 0.068], ["N", 0.1667, 0.3333, 0.068], ["N", 0.3333, 0.6667, 0.068], ["N", 0.3333, 0.1667, 0.068], ["N", 0.5, 0.5, 0.068], ["N", 0.6667, 0.8333, 0.068], ["N", 0.5, 0.0, 0.068], ["N", 0.6667, 0.3333, 0.068], ["N", 0.8333, 0.6667, 0.068], ["N", 0.8333, 0.1667, 0.068], ["Ga", 0.0, 0.5, 0.1091], ["Ga", 0.1667, 0.8333, 0.1091], ["Ga", 0.0, 0.0, 0.1091], ["Ga", 0.1667, 0.3333, 0.1091], ["Ga", 0.3333, 0.6667, 0.1091], ["Ga", 0.3333, 0.1667, 0.1091], ["Ga", 0.5, 0.5, 0.1091], ["Ga", 0.6667, 0.8333, 0.1091], ["Ga", 0.5, 0.0, 0.1091], ["Ga", 0.6667, 0.3333, 0.1091], ["Ga", 0.8333, 0.6667, 0.1091], ["Ga", 0.8333, 0.1667, 0.1091], ["N", 0.1667, 0.6667, 0.1226], ["N", 0.3333, 1.0, 0.1226], ["N", 0.1667, 0.1667, 0.1226], ["N", 0.3333, 0.5, 0.1226], ["N", 0.5, 0.8333, 0.1226], ["N", 0.5, 0.3333, 0.1226], ["N", 0.6667, 0.6667, 0.1226], ["N", 0.8333, 1.0, 0.1226], ["N", 0.6667, 0.1667, 0.1226], ["N", 0.8333, 0.5, 0.1226], ["N", 0.0, 0.8333, 0.1226], ["N", 1.0, 0.3333, 0.1226], ["Ga", 0.1667, 0.6667, 0.1637], ["Ga", 0.3333, 1.0, 0.1637], ["Ga", 0.1667, 0.1667, 0.1637], ["Ga", 0.3333, 0.5, 0.1637], ["Ga", 0.5, 0.8333, 0.1637], ["Ga", 0.5, 0.3333, 0.1637], ["Ga", 0.6667, 0.6667, 0.1637], ["Ga", 0.8333, 1.0, 0.1637], ["Ga", 0.6667, 0.1667, 0.1637], ["Ga", 0.8333, 0.5, 0.1637], ["Ga", 0.0, 0.8333, 0.1637], ["Ga", 1.0, 0.3333, 0.1637], ["N", 0.0, 0.5, 0.1772], ["N", 0.1667, 0.8333, 0.1772], ["N", 0.0, 0.0, 0.1772], ["N", 0.1667, 0.3333, 0.1772], ["N", 0.3333, 0.6667, 0.1772], ["N", 0.3333, 0.1667, 0.1772], ["N", 0.5, 0.5, 0.1772], ["N", 0.6667, 0.8333, 0.1772], ["N", 0.5, 0.0, 0.1772], ["N", 0.6667, 0.3333, 0.1772], ["N", 0.8333, 0.6667, 0.1772], ["N", 0.8333, 0.1667, 0.1772], ["Ga", 0.0, 0.5, 0.2183], ["Ga", 0.1667, 0.8333, 0.2183], ["Ga", 0.0, 0.0, 0.2183], ["Ga", 0.1667, 0.3333, 0.2183], ["Ga", 0.3333, 0.6667, 0.2183], ["Ga", 0.3333, 0.1667, 0.2183], ["Ga", 0.5, 0.5, 0.2183], ["Ga", 0.6667, 0.8333, 0.2183], ["Ga", 0.5, 0.0, 0.2183], ["Ga", 0.6667, 0.3333, 0.2183], ["Ga", 0.8333, 0.6667, 0.2183], ["Ga", 0.8333, 0.1667, 0.2183], ["N", 0.1667, 0.6667, 0.2317], ["N", 0.3333, 1.0, 0.2317], ["N", 0.1667, 0.1667, 0.2317], ["N", 0.3333, 0.5, 0.2317], ["N", 0.5, 0.8333, 0.2317], ["N", 0.5, 0.3333, 0.2317], ["N", 0.6667, 0.6667, 0.2317], ["N", 0.8333, 1.0, 0.2317], ["N", 0.6667, 0.1667, 0.2317], ["N", 0.8333, 0.5, 0.2317], ["N", 0.0, 0.8333, 0.2317], ["N", 1.0, 0.3333, 0.2317], ["H", 0.3333, 1.0, 0.2532], ["H", 0.1667, 0.1667, 0.2532], ["H", 0.3333, 0.5, 0.2532], ["H", 0.5, 0.8333, 0.2532], ["H", 0.6667, 0.6667, 0.2532], ["H", 0.6667, 0.1667, 0.2532], ["H", 0.8333, 0.5, 0.2532], ["H", 0.0, 0.8333, 0.2532], ["H", 1.0, 0.3333, 0.2532], ["O", 0.3168, 0.2765, 0.9127], ["O", 0.4089, 0.6957, 0.8966], ["La", 0.1769, 0.7297, 0.9339], ["La", 0.9683, 0.1399, 0.6569], ["O", 0.3519, 0.4959, 0.754], ["O", 0.2447, 0.6942, 0.8488], ["La", 0.6704, 0.3399, 0.7362], ["Sn", 0.192, 0.4689, 0.7831], ["La", 0.3523, 0.5066, 0.928], ["La", 0.515, 0.1113, 0.7998], ["La", 0.4614, 0.1415, 0.9304], ["O", 0.0646, 0.0255, 0.9105], ["La", 0.4833, 0.4541, 0.7949], ["O", 0.1428, 0.0996, 0.7434], ["O", 0.6397, 0.5243, 0.7581], ["O", 0.6996, 0.8385, 0.9608], ["O", 0.3428, 0.6768, 0.9591], ["O", 0.9668, 0.6703, 0.9059], ["O", 0.0023, 0.0201, 0.9647], ["O", 0.8335, 0.8217, 0.8714], ["O", 0.5849, 0.2994, 0.8901], ["La", 0.5596, 0.8765, 0.9338], ["O", 0.6507, 0.8285, 0.7384], ["O", 0.1373, 0.5111, 0.6975], ["La", 0.2633, 0.5513, 0.6577], ["La", 0.1513, 0.7567, 0.8057], ["La", 0.4194, 0.9182, 0.8658], ["O", 0.8283, 0.6551, 0.9633], ["O", 0.8902, 0.1906, 0.8616], ["O", 0.2198, 0.3256, 0.8056], ["O", 0.7162, 0.6974, 0.8082], ["O", 0.5942, 0.0859, 0.7366], ["O", 0.3444, 0.9211, 0.7723], ["La", 0.7587, 0.9504, 0.8363], ["La", 0.8845, 0.8366, 0.9343], ["La", 0.0518, 0.6151, 0.7261], ["O", 0.8612, 0.6832, 0.6311], ["O", 0.4506, 0.9873, 0.6818], ["O", 0.5073, 0.5055, 0.9583], ["La", 0.0982, 0.9078, 0.6533], ["Sn", 0.8349, 0.407, 0.8109], ["La", 0.6479, 0.9606, 0.7015], ["O", 0.2163, 0.8317, 0.6265], ["O", 0.1341, 0.849, 0.9629], ["O", 0.8445, 0.4397, 0.7052], ["O", 0.6066, 0.0543, 0.9018], ["O", 0.9882, 0.6918, 0.8437], ["O", 0.1273, 0.8461, 0.7016], ["Sn", 0.7247, 0.2256, 0.8769], ["Sn", 0.3791, 0.6129, 0.8519], ["O", 0.6483, 0.2973, 0.6307], ["O", 0.7502, 0.2667, 0.7808], ["La", 0.0478, 0.5272, 0.873], ["O", 0.1975, 0.6396, 0.7672], ["O", 0.2897, 0.9858, 0.8322], ["O", 0.7112, 0.0095, 0.6186], ["O", 0.987, 0.9974, 0.6254], ["Sn", 0.8254, 0.6847, 0.7759], ["Sn", 0.9742, 0.3377, 0.9409], ["O", 0.1266, 0.4801, 0.9171], ["La", 0.0781, 0.905, 0.8703], ["O", 0.9007, 0.1239, 0.7127], ["O", 0.0319, 0.4236, 0.8168], ["O", 0.3297, 0.1176, 0.6289], ["Sn", 0.0617, 0.2603, 0.8364], ["La", 0.4581, 0.977, 0.6378], ["La", 0.4676, 0.7892, 0.7707], ["O", 0.0096, 0.8535, 0.7874], ["O", 0.4143, 0.7341, 0.6254], ["O", 0.0395, 0.3383, 0.7576], ["La", 0.3462, 0.034, 0.7255], ["Sn", 0.1647, 0.154, 0.9415], ["O", 0.0102, 0.492, 0.6317], ["O", 0.4834, 0.4939, 0.629], ["O", 0.3177, 0.1632, 0.9639], ["O", 0.1369, 0.1303, 0.8481], ["La", 0.5418, 0.5846, 0.7168], ["O", 0.3668, 0.6063, 0.8076], ["O", 0.5396, 0.8052, 0.8472], ["O", 0.829, 0.9024, 0.6758], ["O", 0.489, 0.507, 0.8534], ["O", 0.4741, 0.9823, 0.961], ["O", 0.2858, 0.9354, 0.9019], ["O", 0.4065, 0.2226, 0.7797], ["O", 0.8515, 0.342, 0.9091], ["La", 0.8288, 0.1211, 0.7635], ["O", 0.8354, 0.1671, 0.9596], ["O", 0.3414, 0.4319, 0.6881], ["O", 0.6419, 0.3055, 0.9614], ["O", 0.1348, 0.114, 0.6794], ["O", 0.1623, 0.3274, 0.6314], ["La", 0.4202, 0.3101, 0.6619], ["O", 0.5198, 0.732, 0.6826], ["La", 0.3637, 0.2765, 0.8666], ["La", 0.7473, 0.601, 0.8521], ["La", 0.6631, 0.7137, 0.6484], ["O", 0.8253, 0.4085, 0.8537], ["O", 0.1467, 0.3174, 0.9588], ["La", 0.1658, 0.0894, 0.7923], ["O", 0.9757, 0.4963, 0.9615], ["O", 0.4698, 0.2597, 0.7099], ["O", 0.6384, 0.9688, 0.7938], ["O", 0.6175, 0.1095, 0.8439], ["O", 0.8825, 0.7074, 0.7359], ["O", 0.6479, 0.4001, 0.8165], ["O", 0.6487, 0.5381, 0.6776], ["La", 0.8227, 0.4784, 0.6577], ["La", 0.1615, 0.3071, 0.7203], ["O", 0.9156, 0.5669, 0.7839], ["La", 0.7619, 0.4807, 0.9321], ["La", 0.9617, 0.9261, 0.7172], ["O", 0.209, 0.4184, 0.8623], ["O", 0.9466, 0.1112, 0.8056]]}, "definitions": "The barrier for holes is the channel's valence edge less the insulator's, and that for electrons is the insulator's conduction edge less the channel's. By our own rule, the glass's valence edge passes over one filled level for every 20 anions, which in oxides usually puts it 0.2 to 0.7 eV under the highest, and with nitrogen can put it further. Its conduction edge passes over up to as many empty levels that are spread over fewer than ten atoms.", "run_times": ["r²SCAN and HSE06 on the channel's crystal (4 atoms): 11 s on 16 vCPUs (Intel Xeon).", "melt, quench and vibrations of the glass with PET-MAD, 6 runs (91 atoms): 1,310 to 1,636 s each on 4 vCPUs (AMD EPYC).", "r²SCAN relaxation of the glass in the DFT code, 6 runs (91 atoms): 396 to 929 s each on 16 vCPUs (Intel Xeon).", "levels of the glass in the DFT code, once with HSE06 and twice with dielectric-dependent PBE0, 6 runs (91 atoms): 290 to 1,377 s each on 16 vCPUs (Intel Xeon).", "melt and quench of the insulator on the channel with PET-MAD, 10 runs (281 atoms): 1,137 to 1,614 s each on 16 vCPUs (AMD EPYC).", "r²SCAN relaxation of the stack in the DFT code, 10 runs (371 atoms): 678 to 2,433 s each on 16 vCPUs (AMD EPYC, Intel Xeon)."]}